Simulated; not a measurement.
{"formula": "Cs2BaV2O7", "space_group": "R-3m", "property": "spin–orbit splittings at the band edges", "method": {"name": "r²SCAN with spin–orbit coupling", "program": "dft", "known_error": "In our tests on 11 semiconductors with no atom heavier than tellurium, r²SCAN's split-off energies were typically 5% under the measured ones (in Carrier and Wei, arXiv:cond-mat/0403409), while its gaps are usually too narrow, and its spin splittings have had only one test against measurement (Sakano et al., arXiv:1205.3005)."}, "notes": ["The bands, and so the gap, were made self-consistent with spin–orbit coupling, with no atom moved.", "The crystal has an inversion, which with time reversal keeps every level twofold, so no band's spins are split.", "Coordinates of k are in the reciprocal axes of the conventional cell.", "The remaining notes are on the crystal's structure and ground state.", "In a chromate or an alkali metal's vanadate, the gap in r²SCAN can be too wide, as four were by 15 to 23% in our tests."], "structure": {"cell": {"a": 6.57, "c": 22.858}, "sites": [["Cs", "6c", 0, 0, 0.259], ["Ba", "3a", 0, 0, 0], ["V", "6c", 0, 0, 0.4218], ["O", "3b", 0, 0, 0.5], ["O", "18h", 0.1395, 0.8605, 0.6031]], "relaxed_in": "r²SCAN", "starting_structure": "a calculated one from the Alexandria database"}, "values": {"r²SCAN_gap_without_the_coupling_eV": 3.9, "r²SCAN_gap_with_the_coupling_eV": 3.9, "valence_top_at": "Γ", "conduction_bottom_at": "zone-boundary point k = (0, 0.5, 1)", "valence_spin_splitting_meV": 0, "valence_spin_splitting_coefficient_α_eV_Å": 0, "conduction_spin_splitting_meV": 0, "conduction_spin_splitting_coefficient_α_eV_Å": 0}, "ground_state": {"method": "r²SCAN", "program": "dft", "energy_above_hull_meV_per_atom": 45, "magnetic_order": "none"}, "notes_on_the_results": {"notes": ["Without the coupling, neither edge is a threefold level that lies clear of the other bands, so no split-off energy is given."]}, "run_times": {"this_property": ["r²SCAN+SOC single point with band energies (12 atoms, 36 k-points, with a search for the band edges over many further k-points): 11 s on 16 vCPUs (Intel Xeon)."]}}